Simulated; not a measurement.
{"formula": "CsPuCl6", "space_group": "C2/m", "property": "band gap", "method": {"name": "HSE06, without phonons or spin–orbit coupling", "program": "dft", "known_error": "We have no test on such magnets, and in our tests on four magnetic dioxides of actinides HSE06 missed the measured gap by 0.3 eV on average."}, "notes": ["Whether the gap is direct is judged in the zone of the magnetic cell, which is twice as large as the crystal's primitive cell and folds its bands.", "Spin–orbit coupling, which is left out, splits a partly filled f shell, and may change this gap markedly.", "The remaining notes are on the crystal's structure and ground state.", "A partly filled 5f shell has several states in r²SCAN, and a calculation can end in one that is up to 0.1 eV per atom above the lowest, with another gap and another ranking of the magnetic orders. An order of the 5f electrons can distort a crystal far more here than it really does: in our tests it strained a cubic one by 3.5%.", "r²SCAN puts the filled 5f levels of plutonium too high and the empty ones too low, so the real gap may be much wider than r²SCAN's, as it was by 1.5 to 2 eV in our tests of three dioxides.", "r²SCAN+rVV10 can choose the wrong magnetic order, or give one to a crystal that really has none."], "caution": "The crystal's structure or ground state is in some doubt; see the notes after the results.", "values": {"band_gap_eV": 2.13, "gap_type": "direct", "least_direct_gap_eV": 2.13, "band_gap_with_spin_orbit_eV": null}, "structure": {"cell": {"a": 12.117, "b": 7.01, "c": 7.153, "beta": 118.25}, "sites": [["Cs", "2a", 0, 0, 0], ["Pu", "2d", 0, 0.5, 0.5], ["Cl", "4i", 0.3962, 0, 0.7306], ["Cl", "8j", 0.1494, 0.2485, 0.7306]], "relaxed_in": "r²SCAN+rVV10", "starting_structure": "a calculated one from the Alexandria database"}, "ground_state": {"method": "r²SCAN+rVV10", "program": "dft", "energy_above_hull_meV_per_atom": 67, "band_gap_eV": 1.17, "band_gap_with_spin_orbit_eV": 1.2, "magnetic_order": "antiferromagnetic"}, "notes_on_the_results": {"notes": ["HSE06 with spin–orbit coupling isn't set up here for magnets. The change that the coupling makes in r²SCAN+rVV10 would leave a gap of 2.17 eV, but what it does to this partly filled shell there needn't hold in HSE06.", "The remaining notes are on the crystal's structure and ground state.", "The crystal's relaxation began in space group R-3m with 8 atoms in the primitive cell, and didn't keep that symmetry.", "The ground state's moments on plutonium are the spins alone, without the orbital moments that spin–orbit coupling brings. The real moments on plutonium, and their order, may be quite different, or they may vanish."]}, "run_times": {"this_property": ["HSE06 single point with band energies, 2 runs (16 atoms, 15 k-points, bands at 6 k-points, spin-polarised): 12 to 17 min each on 16 vCPUs (Intel Xeon).", "PBEsol+U single point, 2 runs (16 atoms, 9 k-points, spin-polarised): 10 to 50 s each on 4 vCPUs (AMD EPYC).", "PBEsol+U search for the lowest filling of the orbitals (16 atoms, 9 k-points, spin-polarised, light settings): 67 s on 4 vCPUs (AMD EPYC).", "Together these used 7.8 vCPU-hours."]}}